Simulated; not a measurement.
{"formula": "La2Sc4Si3O2", "space_group": "I4/mmm", "property": "optical response and colour of a metal", "method": {"name": "r²SCAN", "program": "dft", "known_error": "In our tests on 21 metals, its reflectance near 633 nm missed the measured one by 4 percentage points in the median, but by 19 to 28 in copper, TiN and AuAl₂, and in an earlier test by 38 in VN."}, "notes": ["The spectrum is that of independent particles, without local fields or spin–orbit coupling. The free electrons' damping isn't calculated, but taken as 0.1 eV. The transitions between bands are smeared by 0.1 eV, and their lifetimes, which would smooth peaks and dips, are left out.", "A reflectance is a flat surface's at normal incidence, and the colour is that of its mirror reflection in daylight. They and ε are means over polarisations. The film is free-standing and has that mean ε, and the sunlight is AM1.5G. The sphere is far smaller than the wavelength, and a value for a range is a mean over photon energy.", "These are the figures of the magnetic order that is given, and can change much with that order. The plasma energy and colour can be far off if the moments are false. r²SCAN misplaces the f levels of La, so the transitions from or to them are unreliable.", "The lowest plasmon is taken as the first energy at which ε₁ rises through zero with an ε₂ under 2, or under 5 if that zero is sharp. The strongest peak of energy loss can lie far higher. Over 8 eV ε₁ often grazes zero, so the plasmon can be many eV wide, and another zero could have counted. Its energy hasn't been tested against measurement.", "The remaining notes are on the crystal's structure and ground state.", "r²SCAN can give a metal moments that are too large, or that the real one lacks, and can choose the wrong order."], "values": {"unscreened_plasma_energy_of_free_electrons_eV": 1.95, "least_unscreened_plasma_energy_over_polarisations_eV": 1.38, "polarisation_of_plasmon_and_onset": "across c", "lowest_plasmon_eV": 14.08, "interband_onset_eV": null, "reflectance_percent": {"450 nm": 40, "550 nm": 42, "633 nm": 41, "650 nm": 40}, "permittivity_at_633_nm": {"ε1": 7.6, "ε2": 13}, "interband_ε2": {"0.5 eV": 26, "0.75 eV": 19, "1 eV": 15, "1.25 eV": 15, "1.5 eV": 14, "2 eV": 13, "3 eV": 11, "5 eV": 6.4}, "colour_CIELAB": {"L*": 71, "a*": -1, "b*": 2, "C*": 2}, "sunlight_absorbed_by_an_opaque_piece_percent": 57, "daylight_through_a_10_nm_film_percent": 33, "width_of_hyperbolic_range_eV": 0.0, "absorption_of_a_small_sphere_in_water_um2_per_um3": {"400 to 700 nm": 15, "700 to 1350 nm": 6.2}, "mean_interband_ε2_from_800_to_2500_nm": 17}, "structure": {"cell": {"a": 4.307, "c": 23.643}, "sites": [["La", "4e", 0, 0, 0.3049], ["Sc", "8g", 0, 0.5, 0.0761], ["Si", "2a", 0, 0, 0], ["Si", "4e", 0, 0, 0.1608], ["O", "4e", 0, 0, 0.4164]], "relaxed_in": "r²SCAN", "starting_structure": "a calculated one from the Alexandria database"}, "ground_state": {"method": "r²SCAN", "program": "dft", "energy_above_hull_meV_per_atom": 37, "magnetic_order": "ferromagnetic", "kind_of_order_is_decided_in_this_method": false}, "notes_on_the_results": {"notes": ["The free electrons' plasma energy is 1.95 eV (2.2 across c and 1.4 along c). The plasmon is given for light polarised across c, where the crystal conducts best. That polarisation's ε₁ first rises through zero at 0.47 eV, but with an ε₂ of 30 that is too damped to count as a plasmon. The lowest zero that is sharp, or has little loss, is the plasmon at 14.08 eV.", "For light polarised across c, the ε₂ of the transitions between bands is already over 1 at 0.3 eV, the lowest energy that is looked at, so no onset is given. A clear window, in which it stays under 1 just above the plasmon, is looked for only where the plasmon lies under 5 eV.", "At 633 nm, depending on the polarisation, it reflects 42% across c and 38% along c, a contrast of 4 points.", "The absorption of a small sphere of it in water has no strong, clear peak between 0.5 and 5 eV, but rises to 54 μm² per μm³ by 5 eV. The sphere's plasmon needs ε₁ near −3.5 and a small ε₂.", "From 5.37 eV to 5.91 eV, ε₁ is negative for one polarisation and positive for another, and that is the widest of several such stretches. But to count as hyperbolic it has to be larger in size than ε₂ in both, and no such range is 0.05 eV wide. Within that stretch it comes nearest at 5.56 eV, where ε is 1.3 + 6.6i across c and −1.8 + 8.1i along c."]}, "run_times": {"this_property": ["r²SCAN single point with independent-particle optics (11 atoms, 512 k-points, 157 bands, k·p interpolation between the k-points, spin-polarised): 77 s on 16 vCPUs (AMD EPYC)."]}}